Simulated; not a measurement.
{"subject": "Diffusion of Mg in place of Al, with one Al vacancy, along the Σ3 (112)[1-10] symmetric tilt boundary of RhAl (CsCl type)", "series": ["Vacancies, alone or with a guest, diffusing along the Σ3 (112)[1-10] symmetric tilt boundary of RhAl (CsCl type), in which the moving element changes", "Diffusion of Mg in place of Al, with one Al vacancy, along grain boundaries of RhAl (CsCl type), in which the boundary changes"], "method": "Plane-wave PAW r²SCAN, at a cutoff of 450 eV, with no spin–orbit coupling, zero-point energy, tunnelling or entropy. The periodic cell has 192 sites and one defect, 9.9 Å from its images. Its size is fixed, as are the atoms at its second boundary, 14.8 Å away. The perfect crystal's cell has 128 sites, and meshes that are about as dense. The perfect crystal's lowest form was also relaxed in r²SCAN in a cell of 432 sites. That changes its lowest energy by -0.11 eV in r²SCAN, and the segregation energies count from there. PBEsol and RPBE take r²SCAN's change. The perfect crystal's barriers are still the smaller cell's. A learned potential proposed the defect's forms and the hops between them, some of several atoms at once, within about 4.5 Å of the boundary. An optimiser of ours then relaxed on r²SCAN's forces the forms that might be lowest, and the forms and saddles of the lowest routes, aiming at 0.03 eV/Å, on 4 k-points and with a Gaussian smearing of 0.25 eV. Those runs had no spin. It passed by those of the host's hops that the potential, corrected by the case's DFT results, put about 0.3 eV or more under their route's top. Hops in which atoms pass from site to site in a ring round the cell, or that take an antisite about half its width from the rest of the defect, were left out. Each relaxed hop was traced from end to end, in steps that move no atom by more than about 1 Å, so a short one may have no points but its ends and its top. No frequencies were calculated. Each energy is a single point on 22 k-points, with a search for lower electronic states, extrapolated from a smearing of 0.15 eV. There the program solves a few k-points and interpolates to the rest, and the search's trials take a coarser mesh. The other methods are such single points on r²SCAN's deciding structures, on 22 k-points, scaled to their own volume of RhAl: PBEsol (360 eV, lengths × 0.9977) and RPBE (360 eV, lengths × 1.0142). Lengths, charges and moments are r²SCAN's. A route is a chain of hops that carries Mg on without end, at least partly along the named direction, and its migration barrier is its highest point over that defect's lowest form. A guest and its vacancy or extra atom travel together, within about half the cell's width, so routes on which they part are left out. Of the host's atoms only Al was sent from site to site, so forms and routes with antisites weren't sought, though any that turned up count. They could raise or lower the barrier. Each migration barrier counts from the lowest state in its own cell, so where the boundary binds the mover it can have a higher one than the crystal and still carry more.", "known_errors": "In random cases without a gap, a second search, twice as hard and on another potential, changed the easiest direction's value by 0.03 eV on average (2% of the mean value), and by over 0.1 eV in 4 of 32, and the other direction's by 0.02 eV on average (1% of the mean value), and by over 0.1 eV in 3 of 32. In tests, mostly of metals' grain boundaries, a new search in a cell of about twice the area changed the easiest direction's value by 0.15 eV on average (8% of the mean value), and by over 0.1 eV in 7 of 12, and the other direction's by 0.13 eV on average (6% of the mean value), and by over 0.1 eV in 3 of 11. One ordered boundary or interface at 0 K isn't a real one, which is more disordered and has many routes. ", "lab_check": "Too few measurements could be compared to pass or fail our migration barriers in conducting compounds. The mean error of r²SCAN was 1.56 eV for 3 loosely measured activation energies of guests in films of TiN (205% of their size, with all of ours too high). Such measurements disagree widely, and a film may have open gaps between its grains.", "clean_boundary": {"method": "r²SCAN", "crystal": "CsCl type", "sigma": 3, "disorientation_deg": 60.0, "energy_J_m2": 0.646, "excess_volume_A": 0.18, "work_of_separation_J_m2": 3.93, "roomiest_hole_radius_A": 1.9, "roomiest_hole_radius_in_the_bulk_A": 1.67, "repeat_in_coincidence_cells": 1, "found_by": "A search of 1,212 trials on interatomic potentials, ranked by the learned PET-MAD, varied the grains' slide, the boundary's number of atoms and its repeat, at the crystal's composition. r²SCAN relaxed the lowest candidates, and this is the lowest of those that ended soundly, or the simplest that ties with it."}, "in_the_perfect_crystal": [{"defect": "Mg in place of Al, with one Al vacancy", "searched": {"PET-MAD": {"starts": 20, "forms": 5, "paths": 4}, "r²SCAN": {"forms": 5, "paths": 2, "further_tops_looked_at": 2}}, "forms": [{"form": "A", "Mg": {"neighbours_A": {"Rh": [2.62, 2.62, 2.62, 2.62, 2.62, 2.62, 2.62, 2.62], "Al": [2.96, 2.96, 2.97, 2.97, 2.98, 2.98]}, "next_atom_beyond_those_A": 4.21, "Voronoi_volume_A3": 13.7, "from_the_nearest_Al_site_A": 0.0, "Bader_charge_e": 1.61}, "emptiest_Al_site_before_it_was_emptied": {"neighbours_A": {"Rh": [2.58, 2.58, 2.58, 2.58, 2.58, 2.58, 2.58, 2.58], "Al": [2.98, 2.98, 2.98, 2.98, 2.98, 2.98]}, "next_atom_beyond_those_A": 4.21, "Voronoi_volume_A3": 13.2}, "nearest_atom_to_that_site_now_A": 2.58, "Mg_to_that_A": 6.66, "over_the_lowest_form_eV": {"r²SCAN": 0.0}}, {"form": "B", "Mg": {"neighbours_A": {"Rh": [2.61, 2.62, 2.62, 2.62, 2.63, 2.63, 2.63, 2.64], "Al": [2.95, 2.95, 2.95, 2.98, 2.98, 2.98]}, "next_atom_beyond_those_A": 4.19, "Voronoi_volume_A3": 13.7, "from_the_nearest_Al_site_A": 0.02, "Bader_charge_e": 1.62}, "emptiest_Al_site_before_it_was_emptied": {"neighbours_A": {"Rh": [2.58, 2.58, 2.58, 2.58, 2.58, 2.58, 2.58, 2.58], "Al": [2.98, 2.98, 2.98, 2.98, 2.98, 2.98]}, "next_atom_beyond_those_A": 4.21, "Voronoi_volume_A3": 13.2}, "nearest_atom_to_that_site_now_A": 2.53, "Mg_to_that_A": 5.13, "over_the_lowest_form_eV": {"r²SCAN": 0.03}}, {"form": "C", "Mg": {"neighbours_A": {"Rh": [2.61, 2.61, 2.62, 2.63, 2.63, 2.63, 2.63, 2.63], "Al": [2.94, 2.95, 2.96, 2.96, 2.98, 2.98]}, "next_atom_beyond_those_A": 4.19, "Voronoi_volume_A3": 13.7, "from_the_nearest_Al_site_A": 0.01, "Bader_charge_e": 1.61}, "emptiest_Al_site_before_it_was_emptied": {"neighbours_A": {"Rh": [2.58, 2.58, 2.58, 2.58, 2.58, 2.58, 2.58, 2.58], "Al": [2.98, 2.98, 2.98, 2.98, 2.98, 2.98]}, "next_atom_beyond_those_A": 4.21, "Voronoi_volume_A3": 13.2}, "nearest_atom_to_that_site_now_A": 2.57, "Mg_to_that_A": 4.2, "over_the_lowest_form_eV": {"r²SCAN": 0.05}}, {"form": "D", "Mg": {"neighbours_A": {"Rh": [2.6, 2.6, 2.6, 2.6, 2.65, 2.65, 2.66, 2.66], "Al": [2.95, 2.95, 2.95, 2.95, 3.03]}, "next_atom_beyond_those_A": 4.12, "Voronoi_volume_A3": 14.1, "from_the_nearest_Al_site_A": 0.06, "Bader_charge_e": 1.6}, "emptiest_Al_site_before_it_was_emptied": {"neighbours_A": {"Rh": [2.58, 2.58, 2.58, 2.58, 2.58, 2.58, 2.58, 2.58], "Al": [2.98, 2.98, 2.98, 2.98, 2.98, 2.98]}, "next_atom_beyond_those_A": 4.21, "Voronoi_volume_A3": 13.2}, "nearest_atom_to_that_site_now_A": 2.59, "Mg_to_that_A": 2.92, "over_the_lowest_form_eV": {"r²SCAN": 0.2}}], "main_hops": [{"hop": 1, "between_forms": ["C", "D"], "atoms_that_move_A": [["Al", 2.86]], "Al_at_the_top": {"neighbours_A": {"Rh": [2.28, 2.28, 2.29, 2.29]}, "next_atom_beyond_those_A": 3.25, "Voronoi_volume_A3": 17.0, "Bader_charge_e": 2.04}, "top_over_its_two_ends_eV": {"r²SCAN": [2.23, 2.08]}, "top_over_the_lowest_form_eV": {"r²SCAN": 2.28}}, {"hop": 2, "between_forms": ["D", "D"], "atoms_that_move_A": [["Mg", 2.85]], "Mg_at_the_top": {"neighbours_A": {"Rh": [2.35, 2.35, 2.35, 2.35]}, "next_atom_beyond_those_A": 3.28, "Voronoi_volume_A3": 17.5, "Bader_charge_e": 1.56}, "top_over_its_two_ends_eV": {"r²SCAN": [2.08, 2.08]}, "top_over_the_lowest_form_eV": {"r²SCAN": 2.28}}], "lowest_route_in_any_direction": {"hops_in_a_repeat": 5, "repeat_A": 2.98, "highest_hop": 2, "migration_barrier_eV": {"r²SCAN": 2.28, "PBEsol": 2.22, "RPBE": 2.04}}}], "at_the_boundary": [{"defect": "Mg in place of Al, with one Al vacancy", "searched": {"PET-MAD": {"starts": 76, "forms": 52, "paths": 113}, "r²SCAN": {"forms": 15, "paths": 8, "further_tops_looked_at": 6}}, "forms": [{"form": "A", "Mg": {"height_A": 0.74, "neighbours_A": {"Rh": [2.61, 2.61, 2.69, 2.7, 2.86, 2.87, 3.11], "Al": [2.85, 2.85, 3.17, 3.17]}, "next_atom_beyond_those_A": 3.3, "Voronoi_volume_A3": 17.5, "from_the_nearest_Al_site_A": 0.6, "Bader_charge_e": 1.61}, "emptiest_Al_site_before_it_was_emptied": {"height_A": 1.34, "neighbours_A": {"Rh": [2.56, 2.56, 2.56, 2.57, 2.6, 2.64, 2.64], "Al": [2.68, 2.93, 2.93, 2.96, 3.03, 3.03]}, "next_atom_beyond_those_A": 3.73, "Voronoi_volume_A3": 13.7}, "nearest_atom_to_that_site_now_A": 2.08, "Mg_to_that_A": 2.08, "over_the_lowest_form_eV": {"r²SCAN": 0.0}}, {"form": "B", "Mg": {"height_A": 0.04, "neighbours_A": {"Rh": [2.65, 2.65, 2.66, 2.7, 2.7, 2.7, 2.7, 2.72], "Al": [2.91, 2.97, 3.01, 3.03, 3.05]}, "next_atom_beyond_those_A": 4.11, "Voronoi_volume_A3": 15.0, "from_the_nearest_Al_site_A": 0.05, "Bader_charge_e": 1.6}, "emptiest_Al_site_before_it_was_emptied": {"height_A": 1.34, "neighbours_A": {"Rh": [2.56, 2.56, 2.56, 2.57, 2.6, 2.64, 2.64], "Al": [2.68, 2.93, 2.93, 2.96, 3.03, 3.03]}, "next_atom_beyond_those_A": 3.73, "Voronoi_volume_A3": 13.7}, "nearest_atom_to_that_site_now_A": 2.36, "Mg_to_that_A": 3.0, "over_the_lowest_form_eV": {"r²SCAN": 0.33}}, {"form": "C", "Mg": {"height_A": 1.3, "neighbours_A": {"Rh": [2.61, 2.62, 2.63, 2.64, 2.64, 2.64, 2.69], "Al": [2.67, 2.94, 2.94, 2.95, 3.0, 3.0]}, "next_atom_beyond_those_A": 3.68, "Voronoi_volume_A3": 14.2, "from_the_nearest_Al_site_A": 0.06, "Bader_charge_e": 1.6}, "emptiest_Al_site_before_it_was_emptied": {"height_A": 1.34, "neighbours_A": {"Rh": [2.56, 2.56, 2.56, 2.57, 2.6, 2.64, 2.64], "Al": [2.68, 2.93, 2.93, 2.96, 3.03, 3.03]}, "next_atom_beyond_those_A": 3.73, "Voronoi_volume_A3": 13.7}, "nearest_atom_to_that_site_now_A": 2.33, "Mg_to_that_A": 4.98, "over_the_lowest_form_eV": {"r²SCAN": 0.36}}, {"form": "D", "Mg": {"height_A": 1.27, "neighbours_A": {"Rh": [2.62, 2.63, 2.63, 2.64, 2.67, 2.7, 2.7], "Al": [2.68, 2.95, 2.95, 2.97, 2.98, 3.02]}, "next_atom_beyond_those_A": 3.63, "Voronoi_volume_A3": 14.4, "from_the_nearest_Al_site_A": 0.1, "Bader_charge_e": 1.6}, "emptiest_Al_site_before_it_was_emptied": {"height_A": 2.48, "neighbours_A": {"Rh": [2.53, 2.53, 2.57, 2.59, 2.62, 2.62, 2.62, 2.62], "Al": [2.93, 2.93, 2.99, 2.99, 3.01, 3.03]}, "next_atom_beyond_those_A": 4.21, "Voronoi_volume_A3": 13.3}, "nearest_atom_to_that_site_now_A": 2.52, "Mg_to_that_A": 4.64, "over_the_lowest_form_eV": {"r²SCAN": 0.59}}, {"form": "E", "Mg": {"height_A": 0.05, "neighbours_A": {"Rh": [2.63, 2.66, 2.67, 2.67, 2.67, 2.71, 2.72, 2.73], "Al": [3.02, 3.02, 3.03, 3.03, 3.05]}, "next_atom_beyond_those_A": 4.18, "Voronoi_volume_A3": 15.0, "from_the_nearest_Al_site_A": 0.05, "Bader_charge_e": 1.6}, "emptiest_Al_site_before_it_was_emptied": {"height_A": 2.48, "neighbours_A": {"Rh": [2.53, 2.53, 2.57, 2.59, 2.62, 2.62, 2.62, 2.62], "Al": [2.93, 2.93, 2.99, 2.99, 3.01, 3.03]}, "next_atom_beyond_those_A": 4.21, "Voronoi_volume_A3": 13.3}, "nearest_atom_to_that_site_now_A": 2.55, "Mg_to_that_A": 2.99, "over_the_lowest_form_eV": {"r²SCAN": 0.72}}, {"form": "F", "Mg": {"height_A": 1.27, "neighbours_A": {"Rh": [2.6, 2.62, 2.65, 2.67, 2.67, 2.7, 2.74], "Al": [2.65, 2.93, 2.95, 3.0, 3.02]}, "next_atom_beyond_those_A": 3.59, "Voronoi_volume_A3": 15.1, "from_the_nearest_Al_site_A": 0.12, "Bader_charge_e": 1.59}, "emptiest_Al_site_before_it_was_emptied": {"height_A": 0.0, "neighbours_A": {"Rh": [2.57, 2.59, 2.65, 2.65, 2.66, 2.66, 2.66, 2.66], "Al": [3.03, 3.03, 3.03, 3.03, 3.03, 3.03]}, "next_atom_beyond_those_A": 4.21, "Voronoi_volume_A3": 14.2}, "nearest_atom_to_that_site_now_A": 2.59, "Mg_to_that_A": 2.91, "over_the_lowest_form_eV": {"r²SCAN": 1.0}}, {"form": "G", "Mg": {"height_A": 2.44, "neighbours_A": {"Rh": [2.59, 2.59, 2.61, 2.65, 2.66, 2.68, 2.68, 2.69], "Al": [2.92, 2.92, 2.97, 2.97, 3.04]}, "next_atom_beyond_those_A": 4.15, "Voronoi_volume_A3": 14.3, "from_the_nearest_Al_site_A": 0.06, "Bader_charge_e": 1.6}, "emptiest_Al_site_before_it_was_emptied": {"height_A": 0.0, "neighbours_A": {"Rh": [2.57, 2.59, 2.65, 2.65, 2.66, 2.66, 2.66, 2.66], "Al": [3.03, 3.03, 3.03, 3.03, 3.03, 3.03]}, "next_atom_beyond_those_A": 4.21, "Voronoi_volume_A3": 14.2}, "nearest_atom_to_that_site_now_A": 2.62, "Mg_to_that_A": 2.97, "over_the_lowest_form_eV": {"r²SCAN": 1.09}}], "main_hops": [{"hop": 1, "between_forms": ["F", "B"], "atoms_that_move_A": [["Mg", 2.88]], "Mg_at_the_top": {"height_A": 0.65, "neighbours_A": {"Rh": [2.4, 2.43, 2.48, 2.73], "Al": [2.54]}, "next_atom_beyond_those_A": 3.16, "Voronoi_volume_A3": 18.2, "Bader_charge_e": 1.57}, "top_over_its_two_ends_eV": {"r²SCAN": [1.11, 1.78]}, "top_over_the_lowest_form_eV": {"r²SCAN": 2.11}}, {"hop": 2, "between_forms": ["F", "one that isn't listed"], "atoms_that_move_A": [["Al", 2.94]], "Al_at_the_top": {"height_A": 0.65, "neighbours_A": {"Rh": [2.33, 2.39, 2.4, 2.65], "Al": [2.49]}, "next_atom_beyond_those_A": 3.1, "Voronoi_volume_A3": 17.5, "Bader_charge_e": 1.9}, "top_over_the_lowest_form_eV": {"r²SCAN": 2.16}}, {"hop": 3, "between_forms": ["D", "C"], "atoms_that_move_A": [["Al", 2.82]], "Al_at_the_top": {"height_A": 1.82, "neighbours_A": {"Rh": [2.29, 2.29, 2.33, 2.34]}, "next_atom_beyond_those_A": 3.24, "Voronoi_volume_A3": 17.1, "Bader_charge_e": 2.01}, "top_over_its_two_ends_eV": {"r²SCAN": [1.64, 1.88]}, "top_over_the_lowest_form_eV": {"r²SCAN": 2.23}}, {"hop": 4, "between_forms": ["one that isn't listed", "one that isn't listed"], "atoms_that_move_A": [["Al", 2.93]], "Al_at_the_top": {"height_A": 1.27, "neighbours_A": {"Rh": [2.3, 2.3, 2.31, 2.35]}, "next_atom_beyond_those_A": 3.16, "Voronoi_volume_A3": 17.5, "Bader_charge_e": 2.01}, "top_over_the_lowest_form_eV": {"r²SCAN": 2.68}}, {"hop": 5, "between_forms": ["one that isn't listed", "one that isn't listed"], "atoms_that_move_A": [["Al", 2.93]], "Al_at_the_top": {"height_A": 1.29, "neighbours_A": {"Rh": [2.3, 2.31, 2.31, 2.35]}, "next_atom_beyond_those_A": 3.16, "Voronoi_volume_A3": 17.5, "Bader_charge_e": 2.0}, "top_over_the_lowest_form_eV": {"r²SCAN": 2.71}}, {"hop": 6, "between_forms": ["E", "G"], "atoms_that_move_A": [["Mg", 2.93]], "Mg_at_the_top": {"height_A": 1.26, "neighbours_A": {"Rh": [2.39, 2.39, 2.39, 2.42]}, "next_atom_beyond_those_A": 3.16, "Voronoi_volume_A3": 18.4, "Bader_charge_e": 1.56}, "top_over_its_two_ends_eV": {"r²SCAN": [1.99, 1.63]}, "top_over_the_lowest_form_eV": {"r²SCAN": 2.72}}], "lowest_route_along_[1-10]": {"hops_in_a_repeat": 12, "repeat_A": {"[1-10]": 4.21, "[11-1]": 0.0}, "highest_hop": 3, "migration_barrier_eV": {"r²SCAN": 2.23, "PBEsol": 2.19, "RPBE": 2.01}}, "lowest_route_along_[11-1]": {"hops_in_a_repeat": 14, "repeat_A": {"[1-10]": 0.0, "[11-1]": 5.16}, "highest_hop": 6, "migration_barrier_eV": {"r²SCAN": 2.72, "PBEsol": 2.72, "RPBE": 2.45}}}], "result": {"in the perfect crystal": {"migration_barrier_eV": {"r²SCAN": 2.28, "PBEsol": 2.22, "RPBE": 2.04}}, "along [1-10]": {"migration_barrier_eV": {"r²SCAN": 2.23, "PBEsol": 2.19, "RPBE": 2.01}}, "along [11-1]": {"migration_barrier_eV": {"r²SCAN": 2.72, "PBEsol": 2.72, "RPBE": 2.45}}, "segregation_energy_eV_negative_if_bound": {"r²SCAN": 0.15, "PBEsol": 0.1, "RPBE": 0.12}, "easiest_top_over_the_lowest_state_in_the_perfect_crystal_eV": {"r²SCAN": 2.39, "PBEsol": 2.3, "RPBE": 2.14}, "easiest_direction_less_the_perfect_crystal_eV": {"r²SCAN": -0.05, "PBEsol": -0.02, "RPBE": -0.03}, "agreement": "In r²SCAN, PBEsol and RPBE the difference is within 0.05 eV of zero.", "with_the_segregation_energy_counted": {"about": "That difference plus the segregation energy is the change in the activation energy of the flux that this defect carries, while it's dilute and in equilibrium with the perfect crystal. A strongly bound one soon fills its sites, and then gains less. Another defect may carry more.", "easiest_direction_less_the_perfect_crystal_eV": {"r²SCAN": 0.11, "PBEsol": 0.08, "RPBE": 0.1}, "agreement": "The methods agree on the sign. In r²SCAN, PBEsol and RPBE that flux has a higher activation energy along the boundary. They span 0.03 eV, or 27% of the largest."}, "log10_rates": {"about": "The common logarithm of (kT/h) exp(−E/kT), per second, with that migration barrier as E. The prefactor is assumed, and entropies and correlation are left out, so it may be off by a few powers of ten. It's for a defect that is already there.", "at_100_C": {"easiest direction": {"r²SCAN": -17.2, "PBEsol": -16.7, "RPBE": -14.3, "spread": 2.9}, "perfect crystal": {"r²SCAN": -17.9, "PBEsol": -17.1, "RPBE": -14.7, "spread": 3.2}}, "at_400_C": {"easiest direction": {"r²SCAN": -3.5, "PBEsol": -3.2, "RPBE": -1.9, "spread": 1.6}, "perfect crystal": {"r²SCAN": -3.9, "PBEsol": -3.5, "RPBE": -2.1, "spread": 1.8}}}}, "structures": {"of": "Mg in place of Al, with one Al vacancy, at the boundary, relaxed in r²SCAN", "cell_A": [[8.4246, 5.159, 0.0], [-8.4246, 5.159, 0.0], [0.0, 0.0, 29.5467]], "boundary_at_z_A": 14.77, "symbols": "Rh Rh Rh Rh Rh Rh Rh Rh Rh Rh Rh Rh Al Al Al Al Al Al Al Al Al Al Al Al Rh Rh Rh Rh Rh Rh Rh Rh Rh Rh Rh Rh Rh Rh Rh Rh Rh Rh Rh Rh Rh Rh Rh Rh Rh Rh Rh Rh Rh Rh Rh Rh Rh Rh Rh Rh Rh Rh Rh Rh Rh Rh Rh Rh Rh Rh Rh Rh Rh Rh Rh Rh Rh Rh Rh Rh Rh Rh Rh Rh Rh Rh Rh Rh Rh Rh Rh Rh Rh Rh Rh Rh Rh Rh Rh Rh Rh Rh Rh Rh Rh Rh Rh Rh Al Al Al Al Al Al Al Al Al Al Al Al Al Al Al Al Al Al Al Al Al Al Al Al Al Al Al Al Al Al Al Al Al Al Al Al Al Al Al Al Al Al Al Al Al Al Al Al Al Al Al Al Al Al Al Al Al Al Al Al Al Al Al Al Al Al Al Al Al Al Al Al Al Al Al Al Al Al Al Al Al Al Mg", "lowest_form_A": [[-2.11, 7.79, 0.0], [-4.21, 9.49, 1.37], [-4.21, 9.49, 28.17], [2.11, 2.63, 0.0], [0.0, 4.33, 1.37], [0.0, 4.33, 28.17], [2.11, 7.79, 0.0], [0.0, 9.49, 1.37], [0.0, 9.49, 28.17], [6.32, 7.79, 0.0], [4.21, 9.49, 1.37], [4.21, 9.49, 28.17], [-2.11, 5.2, 0.0], [-4.21, 6.93, 1.34], [-4.21, 6.93, 28.21], [2.11, 0.04, 0.0], [0.0, 1.77, 1.34], [0.0, 1.77, 28.21], [2.11, 5.2, 0.0], [0.0, 6.93, 1.34], [0.0, 6.93, 28.21], [6.32, 5.2, 0.0], [4.21, 6.93, 1.34], [4.21, 6.93, 28.21], [-2.1, 6.05, 2.52], [-4.21, 7.75, 3.78], [-2.1, 9.47, 4.96], [-4.21, 6.02, 6.19], [-2.1, 7.74, 7.4], [-4.21, 9.46, 8.62], [-2.09, 6.01, 9.83], [-4.2, 7.72, 11.04], [-2.1, 9.44, 12.29], [-4.2, 5.95, 13.42], [-1.88, 7.65, 14.77], [-4.2, 6.01, 16.12], [-2.1, 9.44, 17.27], [-4.2, 7.72, 18.52], [-2.09, 6.01, 19.71], [-4.21, 9.46, 20.94], [-2.1, 7.74, 22.14], [-4.21, 6.02, 23.35], [-2.1, 9.47, 24.58], [-4.21, 7.75, 25.76], [-2.1, 6.05, 27.03], [2.11, 0.9, 2.52], [0.0, 2.59, 3.78], [2.11, 4.31, 4.96], [0.0, 0.86, 6.18], [2.11, 2.58, 7.4], [0.01, 4.3, 8.61], [2.1, 0.85, 9.83], [0.01, 2.56, 11.01], [2.12, 4.28, 12.29], [-0.0, 0.84, 13.4], [1.89, 2.49, 14.77], [0.0, 0.85, 16.15], [2.12, 4.28, 17.27], [0.0, 2.56, 18.54], [2.1, 0.85, 19.71], [0.01, 4.3, 20.94], [2.11, 2.58, 22.14], [0.0, 0.86, 23.36], [2.11, 4.31, 24.58], [0.0, 2.59, 25.77], [2.11, 0.9, 27.03], [2.11, 6.05, 2.52], [0.0, 7.75, 3.78], [2.11, 9.47, 4.96], [0.0, 6.02, 6.18], [2.11, 7.74, 7.4], [0.0, 9.46, 8.61], [2.12, 6.01, 9.83], [0.01, 7.72, 11.01], [2.11, 9.43, 12.26], [0.02, 6.0, 13.4], [2.11, 7.71, 14.77], [0.01, 6.01, 16.15], [2.11, 9.44, 17.29], [0.01, 7.72, 18.54], [2.12, 6.01, 19.73], [-0.0, 9.46, 20.94], [2.11, 7.74, 22.15], [0.0, 6.02, 23.36], [2.11, 9.47, 24.58], [0.0, 7.75, 25.77], [2.11, 6.05, 27.03], [6.32, 6.05, 2.51], [4.21, 7.75, 3.78], [6.32, 9.47, 4.96], [4.22, 6.02, 6.18], [6.32, 7.74, 7.39], [4.22, 9.46, 8.61], [6.32, 6.01, 9.83], [4.22, 7.73, 11.0], [6.33, 9.43, 12.26], [4.22, 6.04, 13.42], [6.33, 7.71, 14.77], [4.22, 6.02, 16.11], [6.33, 9.44, 17.29], [4.22, 7.73, 18.54], [6.31, 6.01, 19.73], [4.22, 9.46, 20.94], [6.32, 7.74, 22.16], [4.22, 6.02, 23.36], [6.32, 9.47, 24.58], [4.21, 7.75, 25.77], [6.32, 6.06, 27.03], [-2.11, 8.62, 2.49], [-4.21, 5.18, 3.74], [-2.1, 6.89, 4.96], [-4.21, 8.6, 6.19], [-2.1, 5.16, 7.4], [-4.21, 6.88, 8.64], [-2.11, 8.59, 9.86], [-4.21, 10.28, 11.1], [-2.12, 6.88, 12.33], [-2.06, 10.28, 14.8], [-2.14, 6.91, 17.22], [-4.21, 10.27, 18.44], [-2.11, 8.59, 19.69], [-4.21, 6.88, 20.9], [-2.1, 5.16, 22.14], [-4.21, 8.61, 23.35], [-2.1, 6.89, 24.59], [-4.21, 5.18, 25.81], [-2.11, 8.62, 27.06], [2.11, 3.46, 2.49], [0.0, 0.02, 3.73], [2.11, 1.73, 4.96], [0.0, 3.44, 6.19], [2.11, 0.0, 7.4], [0.0, 1.71, 8.61], [2.12, 3.43, 9.86], [0.03, 5.13, 11.06], [2.14, 1.73, 12.33], [-0.02, 3.42, 13.43], [2.08, 5.12, 14.8], [-0.01, 3.43, 16.12], [2.15, 1.75, 17.22], [0.04, 5.13, 18.48], [2.12, 3.43, 19.68], [0.0, 1.71, 20.94], [2.11, 0.0, 22.14], [0.01, 3.45, 23.36], [2.11, 1.73, 24.59], [0.0, 0.02, 25.81], [2.11, 3.46, 27.06], [2.11, 8.62, 2.49], [0.0, 5.18, 3.73], [2.11, 6.88, 4.95], [0.0, 8.6, 6.19], [2.11, 5.16, 7.4], [0.01, 6.87, 8.61], [2.11, 8.59, 9.84], [-0.01, 10.29, 11.06], [2.12, 6.86, 12.3], [0.03, 8.58, 13.43], [2.12, 10.29, 14.78], [0.02, 8.59, 16.12], [2.13, 6.86, 17.24], [-0.02, 10.29, 18.48], [2.11, 8.6, 19.71], [0.01, 6.87, 20.94], [2.11, 5.16, 22.15], [0.0, 8.61, 23.36], [2.11, 6.89, 24.59], [0.0, 5.18, 25.81], [2.11, 8.62, 27.06], [6.32, 8.62, 2.49], [4.21, 5.18, 3.73], [6.32, 6.88, 4.95], [4.22, 8.61, 6.18], [6.32, 5.16, 7.4], [4.22, 6.87, 8.61], [6.33, 8.59, 9.84], [4.22, 10.31, 11.05], [6.32, 6.86, 12.3], [4.22, 8.56, 13.44], [6.33, 10.29, 14.78], [4.22, 8.57, 16.11], [6.31, 6.86, 17.24], [4.22, 10.32, 18.48], [6.33, 8.6, 19.71], [4.22, 6.88, 20.94], [6.32, 5.16, 22.15], [4.22, 8.61, 23.36], [6.32, 6.89, 24.59], [4.21, 5.18, 25.81], [6.32, 8.62, 27.06], [-4.2, 8.56, 14.03]], "top_of_the_easiest_route_A": [[-2.11, 7.79, 0.0], [-4.21, 9.49, 1.37], [-4.21, 9.49, 28.17], [2.11, 2.63, 0.0], [0.0, 4.33, 1.37], [0.0, 4.33, 28.17], [2.11, 7.79, 0.0], [0.0, 9.49, 1.37], [0.0, 9.49, 28.17], [6.32, 7.79, 0.0], [4.21, 9.49, 1.37], [4.21, 9.49, 28.17], [-2.11, 5.2, 0.0], [-4.21, 6.93, 1.34], [-4.21, 6.93, 28.21], [2.11, 0.04, 0.0], [0.0, 1.77, 1.34], [0.0, 1.77, 28.21], [2.11, 5.2, 0.0], [0.0, 6.93, 1.34], [0.0, 6.93, 28.21], [6.32, 5.2, 0.0], [4.21, 6.93, 1.34], [4.21, 6.93, 28.21], [-2.11, 6.06, 2.51], [-4.21, 7.75, 3.78], [-2.11, 9.48, 4.95], [-4.22, 6.02, 6.17], [-2.11, 7.75, 7.38], [-4.21, 9.47, 8.59], [-2.11, 6.01, 9.8], [-4.22, 7.72, 10.96], [-2.06, 9.46, 12.24], [-4.23, 5.96, 13.38], [-2.22, 7.66, 14.62], [-4.18, 6.0, 16.12], [-2.16, 9.54, 17.35], [-4.2, 7.71, 18.57], [-2.09, 5.99, 19.74], [-4.19, 9.45, 20.96], [-2.1, 7.74, 22.17], [-4.2, 6.01, 23.37], [-2.1, 9.47, 24.6], [-4.21, 7.75, 25.77], [-2.1, 6.05, 27.04], [2.11, 0.9, 2.51], [-0.0, 2.6, 3.77], [2.1, 4.32, 4.95], [-0.0, 0.87, 6.17], [2.1, 2.59, 7.38], [-0.0, 4.31, 8.59], [2.09, 0.85, 9.82], [-0.0, 2.57, 11.0], [2.06, 4.3, 12.22], [0.01, 0.84, 13.43], [2.05, 2.52, 14.8], [-0.0, 0.81, 16.15], [2.14, 4.24, 17.3], [0.02, 2.54, 18.57], [2.12, 0.84, 19.75], [0.02, 4.28, 20.95], [2.12, 2.57, 22.17], [0.01, 0.86, 23.38], [2.11, 4.31, 24.6], [0.0, 2.59, 25.77], [2.11, 0.89, 27.04], [2.11, 6.06, 2.51], [-0.0, 7.75, 3.78], [2.1, 9.48, 4.95], [-0.0, 6.03, 6.18], [2.1, 7.75, 7.38], [-0.0, 9.47, 8.59], [2.11, 6.02, 9.81], [-0.0, 7.74, 11.0], [2.07, 9.43, 12.27], [-0.01, 6.03, 13.37], [2.18, 7.68, 14.75], [0.13, 5.75, 16.04], [2.13, 9.43, 17.3], [0.07, 7.72, 18.64], [2.12, 5.99, 19.74], [0.01, 9.46, 20.97], [2.12, 7.73, 22.17], [0.01, 6.01, 23.38], [2.11, 9.47, 24.6], [0.0, 7.75, 25.77], [2.11, 6.05, 27.04], [6.32, 6.06, 2.51], [4.21, 7.76, 3.77], [6.32, 9.48, 4.95], [4.21, 6.03, 6.17], [6.32, 7.75, 7.38], [4.21, 9.47, 8.59], [6.32, 6.02, 9.81], [4.21, 7.74, 10.99], [6.32, 9.43, 12.25], [4.22, 6.07, 13.38], [6.3, 7.69, 14.77], [4.21, 6.0, 16.14], [6.34, 9.41, 17.28], [4.22, 7.71, 18.55], [6.33, 6.01, 19.76], [4.22, 9.44, 20.95], [6.33, 7.74, 22.17], [4.22, 6.02, 23.38], [6.33, 9.47, 24.59], [4.22, 7.75, 25.77], [6.32, 6.05, 27.04], [-2.11, 8.62, 2.48], [-4.21, 5.18, 3.73], [-2.11, 6.89, 4.94], [-4.21, 8.61, 6.18], [-2.11, 5.17, 7.38], [-4.22, 6.88, 8.59], [-2.11, 8.6, 9.83], [-4.21, 10.3, 11.06], [-2.12, 6.87, 12.24], [-2.11, 10.27, 14.78], [-4.17, 8.51, 16.16], [-4.23, 10.3, 18.52], [-2.1, 8.56, 19.69], [-4.19, 6.86, 20.94], [-2.09, 5.16, 22.13], [-4.2, 8.6, 23.37], [-2.1, 6.88, 24.6], [-4.21, 5.17, 25.82], [-2.1, 8.62, 27.07], [2.11, 3.46, 2.48], [-0.0, 0.02, 3.73], [2.1, 1.73, 4.94], [-0.0, 3.45, 6.17], [2.1, 0.01, 7.39], [-0.0, 1.72, 8.6], [2.1, 3.44, 9.82], [-0.01, 5.16, 11.03], [2.1, 1.71, 12.31], [-0.01, 3.43, 13.46], [2.18, 5.11, 14.73], [-0.0, 3.27, 16.14], [2.13, 1.67, 17.26], [-0.01, 5.14, 18.48], [2.14, 3.41, 19.71], [0.01, 1.7, 20.96], [2.12, -0.01, 22.16], [0.01, 3.44, 23.37], [2.12, 1.72, 24.6], [0.0, 0.02, 25.82], [2.11, 3.46, 27.06], [2.1, 8.62, 2.48], [-0.0, 5.18, 3.73], [2.1, 6.89, 4.94], [-0.0, 8.61, 6.18], [2.1, 5.17, 7.39], [-0.0, 6.89, 8.61], [2.1, 8.6, 9.84], [-0.0, 10.31, 11.06], [2.09, 6.88, 12.29], [-0.0, 8.58, 13.66], [2.14, 10.27, 14.82], [-1.03, 7.65, 16.59], [2.07, 6.88, 17.22], [0.02, 10.27, 18.48], [2.14, 8.6, 19.72], [0.0, 6.85, 20.97], [2.12, 5.15, 22.16], [0.01, 8.6, 23.37], [2.11, 6.88, 24.6], [0.0, 5.17, 25.82], [2.11, 8.62, 27.06], [6.32, 8.62, 2.48], [4.21, 5.18, 3.73], [6.32, 6.89, 4.94], [4.21, 8.61, 6.17], [6.32, 5.17, 7.39], [4.21, 6.88, 8.6], [6.32, 8.6, 9.83], [4.19, 10.3, 11.04], [6.34, 6.87, 12.29], [4.21, 8.59, 13.43], [6.32, 10.28, 14.8], [4.21, 8.56, 16.12], [6.33, 6.9, 17.26], [4.24, 10.31, 18.47], [6.33, 8.59, 19.71], [4.22, 6.86, 20.95], [6.33, 5.16, 22.16], [4.22, 8.6, 23.37], [6.32, 6.88, 24.6], [4.22, 5.18, 25.82], [6.32, 8.62, 27.06], [-4.26, 8.61, 13.44]]}, "run_times": ["search for forms and paths on the learned potential PET-MAD (191 atoms): 790 s on 16 vCPUs (Intel Xeon).", "r²SCAN relaxations of forms, paths and saddles in the DFT code, 9 runs (191 atoms): 10 to 84 s each on one H100.", "force constants on the learned potential PET-MAD, from which DFT's optimiser starts, 8 runs (191 atoms): 52 to 240 s each on 8 vCPUs (AMD EPYC, Intel Xeon).", "search for forms and paths on the learned potential PET-MAD, 8 runs (127 to 191 atoms): 2 to 248 s each on 8 vCPUs (AMD EPYC, Intel Xeon).", "r²SCAN single point, with a search for lower electronic states, in the DFT code, 22 runs (127 to 432 atoms): 30 to 131 s each on one H100.", "PBEsol stresses of the perfect crystal, for its lattice, in the DFT code (2 atoms): 10 s on 16 vCPUs (AMD EPYC).", "PBEsol single point, with a search for lower electronic states, in the DFT code, 8 runs (127 to 191 atoms): 18 to 29 s each on one H100.", "RPBE stresses of the perfect crystal, for its lattice, in the DFT code (2 atoms): 8 s on 16 vCPUs (AMD EPYC).", "RPBE single point, with a search for lower electronic states, in the DFT code, 8 runs (127 to 191 atoms): 18 to 36 s each on one H100.", "r²SCAN single point, with a search for lower electronic states, in the DFT code, 2 runs (128 to 192 atoms): 207 to 923 s each on 16 vCPUs (AMD EPYC).", "PBEsol single point, with a search for lower electronic states, in the DFT code, 2 runs (128 to 192 atoms): 87 to 437 s each on 16 vCPUs (AMD EPYC).", "RPBE single point, with a search for lower electronic states, in the DFT code, 2 runs (128 to 192 atoms): 80 to 378 s each on 16 vCPUs (AMD EPYC).", "r²SCAN relaxations of forms, paths and saddles in the DFT code, 6 runs (127 atoms): 270 to 623 s each on 8 vCPUs (AMD EPYC 9755).", "r²SCAN relaxation (127 atoms): 108 s on 8 vCPUs (AMD EPYC 9755).", "r²SCAN relaxation (431 atoms): 15 s on one H100."]}